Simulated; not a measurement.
{"formula": "LiAuP2", "space_group": "Cc", "property": "effective masses", "method": {"name": "r²SCAN without spin–orbit coupling or phonons, as the bare bands' conductivity masses, averaged over each edge's carriers at 300 K", "program": "The DFT code and BoltzTraP2 26.3.1", "known_error": "In our tests against HSE06 with spin–orbit coupling, r²SCAN's mean masses were 8% off for the electrons of 12 semiconductors and 13% off for the holes of nine, which were mostly too light."}, "notes": ["A carrier's mass is the harmonic mean over directions.", "The distance to the next band is the least at one k-point, among the states within 0.1 eV of the edge.", "Coordinates of k are in the reciprocal axes of the conventional cell."], "caution": "The crystal's structure or ground state is in some doubt; see the notes after the results.", "structure": {"cell": {"a": 6.388, "b": 9.746, "c": 5.435, "beta": 122.02}, "sites": [["Li", "4a", 0, 0.197, 0], ["Au", "4a", 0.1217, 0.088, 0.59], ["P", "4a", 0.0603, 0.3985, 0.3665], ["P", "4a", 0.1844, 0.3956, 0.8274]], "relaxed_in": "r²SCAN", "starting_structure": "a calculated one from the Alexandria database"}, "values": {"electron_mass_mₑ": 0.38, "electron_masses_by_direction_mₑ": {"normal to the ab plane": 0.28, "along b": 0.43, "along a": 0.49}, "electron_density_of_states_mass_mₑ": 0.64, "effective_density_of_conduction_states_at_300_K_per_cm3": 1.3e+19, "conduction_bottom_at": "near k = (0.76, 0.01, −0.46)", "distance_to_the_next_conduction_band_eV": 1.17, "hole_mass_mₑ": 0.39, "hole_masses_by_direction_mₑ": {"normal to the bc plane": 0.16, "along b": 0.98, "along c": 2.0}, "hole_density_of_states_mass_mₑ": 1.2, "effective_density_of_valence_states_at_300_K_per_cm3": 3.3e+19, "valence_top_at": "zone-boundary point k = (0.5, 0.5, 0)", "distance_to_the_next_valence_band_eV": 0.37}, "ground_state": {"method": "r²SCAN", "program": "dft", "energy_above_hull_meV_per_atom": 6, "magnetic_order": "none"}, "notes_on_the_results": {"notes": ["The remaining notes are on the crystal's structure and ground state.", "In r²SCAN, a gap as narrow as this crystal's is often half the real one, or less."]}, "run_times": {"this_property": ["r²SCAN single point with band energies, 2 runs (8 atoms, 160 k-points): 11 s (bands at 1 k-point) and 23 s (bands at 110 k-points) on 4 vCPUs (Intel Xeon).", "r²SCAN single point with band energies, 4 runs (8 atoms, 160 k-points): from 7 s (bands at 320 k-points) to 31 s (bands at 269 k-points) on 16 vCPUs, summing to 71 s.", "BoltzTraP2, band interpolation and Boltzmann transport (8 atoms, 3 bands, 637 irreducible k-points): 7 s on 4 vCPUs (Intel Xeon).", "Together these used 22 vCPU-minutes."]}}